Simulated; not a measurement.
{"formula": "C9H15NO3", "space_group": "P2_1", "property": "electric field gradients and quadrupole couplings", "method": {"name": "r²SCAN+rVV10", "program": "dft", "known_error": "In our tests on 74 crystals, 83 quadrupole couplings of various elements lay typically 10% from the measured ones, and within 25% four times in five, though small ones can be far off."}, "notes": ["The gradients are for atoms at rest. Vzz is the tensor's principal value of largest size. A coupling is the size of eQVzz/h, for the isotope's tabulated quadrupole moment Q (Stone, IAEA, INDC(NDS)-0833, 2021). A site's number counts its element's sites in the structure's order.", "Our tests had no ²H, and no ¹⁴N in a molecule. Where water or a CH₃, NH₃ or NH₄ group turns, a measured coupling is an average, and can be far smaller.", "The remaining notes are on the crystal's structure and ground state.", "In a crystal of molecules, the gap in r²SCAN+rVV10 was typically 35 to 45% narrower than by G₀W₀ in our tests."], "caution": "Some of these results are doubtful; see the notes after them.", "structure": {"cell": {"a": 5.356, "b": 7.733, "c": 11.112, "beta": 90.45}, "sites": [["C", "2a", 0.072, 0, 0.0696], ["C", "2a", 0.1147, 0.5265, 0.8315], ["C", "2a", 0.1918, 0.7143, 0.8157], ["C", "2a", 0.1899, 0.2592, 0.5736], ["C", "2a", 0.2258, 0.4239, 0.6479], ["C", "2a", 0.3183, 0.2769, 0.4521], ["C", "2a", 0.3908, 0.5804, 0.1917], ["C", "2a", 0.4291, 0.3766, 0.7398], ["C", "2a", 0.4452, 0.1826, 0.7271], ["H", "2a", 0.0283, 0.796, 0.801], ["H", "2a", -0.0082, 0.2299, 0.5588], ["H", "2a", 0.1203, 0.8635, 0.0639], ["H", "2a", 0.0066, 0.5419, 1.0163], ["H", "2a", 0.2413, 0.0743, 0.0877], ["H", "2a", 0.1973, 0.622, 0.2047], ["H", "2a", 0.2253, 0.3813, 0.402], ["H", "2a", 0.2903, 0.7591, 0.8961], ["H", "2a", 0.2698, 0.5367, 0.5927], ["H", "2a", 0.3136, 0.7287, 0.7382], ["H", "2a", 0.2939, 0.1565, 0.4011], ["H", "2a", 0.379, 0.9203, 0.573], ["H", "2a", 0.3902, 0.9375, 0.2753], ["H", "2a", 0.4059, 0.4422, 0.2088], ["H", "2a", 0.4377, 0.6063, 0.0978], ["O", "2a", 0.015, 0.4579, 0.7224], ["O", "2a", 0.3313, 0.4226, 0.8553], ["O", "2a", 0.4247, 0.8125, 0.5298], ["N", "2a", 0.3119, 0.1192, 0.6421]], "relaxed_in": "r²SCAN+rVV10", "starting_structure": "a measured one from the Crystallography Open Database"}, "values": {"sites": {"C1": {"Vzz_1e21_V_per_m2": 0.61, "asymmetry": 0.17}, "C2": {"Vzz_1e21_V_per_m2": -3.7, "asymmetry": 0.98}, "C3": {"Vzz_1e21_V_per_m2": 0.46, "asymmetry": 0.69}, "C4": {"Vzz_1e21_V_per_m2": 2.3, "asymmetry": 0.31}, "C5": {"Vzz_1e21_V_per_m2": 3.84, "asymmetry": 0.28}, "C6": {"Vzz_1e21_V_per_m2": 3.22, "asymmetry": 0.34}, "C7": {"Vzz_1e21_V_per_m2": 0.63, "asymmetry": 0.73}, "C8": {"Vzz_1e21_V_per_m2": 3.76, "asymmetry": 0.43}, "C9": {"Vzz_1e21_V_per_m2": 3.97, "asymmetry": 0.1}, "H1": {"Vzz_1e21_V_per_m2": 2.83, "asymmetry": 0.03, "isotope": "2H", "quadrupole_coupling_size_MHz": 0.196, "highest_NQR_line_MHz": 0.148}, "H2": {"Vzz_1e21_V_per_m2": 2.6, "asymmetry": 0.03, "isotope": "2H", "quadrupole_coupling_size_MHz": 0.179, "highest_NQR_line_MHz": 0.136}, "H3": {"Vzz_1e21_V_per_m2": 2.87, "asymmetry": 0.03, "isotope": "2H", "quadrupole_coupling_size_MHz": 0.198, "highest_NQR_line_MHz": 0.15}, "H4": {"Vzz_1e21_V_per_m2": 2.85, "asymmetry": 0.03, "isotope": "2H", "quadrupole_coupling_size_MHz": 0.197, "highest_NQR_line_MHz": 0.15}, "H5": {"Vzz_1e21_V_per_m2": 2.81, "asymmetry": 0.03, "isotope": "2H", "quadrupole_coupling_size_MHz": 0.194, "highest_NQR_line_MHz": 0.147}, "H6": {"Vzz_1e21_V_per_m2": 2.72, "asymmetry": 0.02, "isotope": "2H", "quadrupole_coupling_size_MHz": 0.188, "highest_NQR_line_MHz": 0.142}, "H7": {"Vzz_1e21_V_per_m2": 2.65, "asymmetry": 0.06, "isotope": "2H", "quadrupole_coupling_size_MHz": 0.183, "highest_NQR_line_MHz": 0.14}, "H8": {"Vzz_1e21_V_per_m2": 2.83, "asymmetry": 0.02, "isotope": "2H", "quadrupole_coupling_size_MHz": 0.195, "highest_NQR_line_MHz": 0.148}, "H9": {"Vzz_1e21_V_per_m2": 2.55, "asymmetry": 0.05, "isotope": "2H", "quadrupole_coupling_size_MHz": 0.176, "highest_NQR_line_MHz": 0.134}, "H10": {"Vzz_1e21_V_per_m2": 2.76, "asymmetry": 0.04, "isotope": "2H", "quadrupole_coupling_size_MHz": 0.191, "highest_NQR_line_MHz": 0.145}, "H11": {"Vzz_1e21_V_per_m2": 2.62, "asymmetry": 0.06, "isotope": "2H", "quadrupole_coupling_size_MHz": 0.181, "highest_NQR_line_MHz": 0.138}, "H12": {"Vzz_1e21_V_per_m2": 2.83, "asymmetry": 0.19, "isotope": "2H", "quadrupole_coupling_size_MHz": 0.196, "highest_NQR_line_MHz": 0.156}, "H13": {"Vzz_1e21_V_per_m2": 2.59, "asymmetry": 0.05, "isotope": "2H", "quadrupole_coupling_size_MHz": 0.179, "highest_NQR_line_MHz": 0.136}, "H14": {"Vzz_1e21_V_per_m2": 2.85, "asymmetry": 0.02, "isotope": "2H", "quadrupole_coupling_size_MHz": 0.197, "highest_NQR_line_MHz": 0.149}, "H15": {"Vzz_1e21_V_per_m2": 2.76, "asymmetry": 0.02, "isotope": "2H", "quadrupole_coupling_size_MHz": 0.191, "highest_NQR_line_MHz": 0.144}, "O1": {"Vzz_1e21_V_per_m2": -18.7, "asymmetry": 0.85, "isotope": "17O", "quadrupole_coupling_size_MHz": 11.5, "highest_NQR_line_MHz": 3.13}, "O2": {"Vzz_1e21_V_per_m2": -19.5, "asymmetry": 0.85, "isotope": "17O", "quadrupole_coupling_size_MHz": 12.0, "highest_NQR_line_MHz": 3.26}, "O3": {"Vzz_1e21_V_per_m2": 16.1, "asymmetry": 0.88, "isotope": "17O", "quadrupole_coupling_size_MHz": 9.96, "highest_NQR_line_MHz": 2.69}, "N": {"Vzz_1e21_V_per_m2": -7.76, "asymmetry": 0.18, "Vzz_axis": "at 47° to its shortest bond (to C)", "isotope": "14N", "quadrupole_coupling_size_MHz": 3.84, "highest_NQR_line_MHz": 3.05}}}, "ground_state": {"method": "r²SCAN+rVV10", "program": "dft", "energy_above_hull_meV_per_atom": 179, "magnetic_order": "none"}, "notes_on_the_results": {"notes": ["By Löwdin's projections, N's p orbital along the axis of Vzz holds 1.54 electrons, and the two across it 1.17 each on average. These counts move charge from anions to cations, so they compare only between sites with like neighbours, and to about 0.03 electron. In our tests such counts followed large changes of a gradient, but not always those of about 10%.", "Where the asymmetry is near 1, Vzz's sign and axis say little.", "The remaining notes are on the crystal's structure and ground state.", "The crystal's relaxation moved far from the starting structure.", "Its volume ends 8% smaller than in the measured structure from which it began. The calculation leaves out thermal and zero-point expansion."]}, "run_times": {"this_property": ["r²SCAN+rVV10 single point with electric field gradients (56 atoms, 105 k-points): 24 s on 16 vCPUs (AMD EPYC).", "r²SCAN+rVV10 single point (56 atoms, 105 k-points): 40 s on 16 vCPUs (AMD EPYC).", "Together these used 17 vCPU-minutes."]}}